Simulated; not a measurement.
{"formula": "Ca3Zn3Te2O12", "space_group": "Ia-3d", "property": "point defect", "of": {"defect": "Li on Ca's site"}, "method": {"name": "DD-RSH-CAM supercell at one k-point, with the atoms held where r²SCAN left them after a search in PBEsol, and corrected for its size", "program": "VASP 6.6.1, with our DFT code for the band gap and the permittivities, and pydefect 0.10.1 for the correction", "known_error": "Four deep acceptors' levels were 0.4 to 1.2 eV deeper than measured."}, "notes": ["Charges from +1 to −1 were calculated, in a supercell of 80 atoms whose images lie 10.9 Å apart. There, at one mean-value k-point, away from Γ, VASP relaxed ten defect structures with PBEsol, and then, with r²SCAN, the best at each charge that the defect held. A relaxation stops, often at its first step in the second functional, once it is predicted to gain under 4 meV more in the first or 8 meV in the second, and that gain is counted. One that runs out of steps may have up to 50 meV left. The size correction (after Kumagai and Oba) uses a static permittivity of 10.1.", "VASP then ran DD-RSH-CAM on four of the defect's structures and on the perfect cell, with the atoms held. Those are the states that were stable in r²SCAN or might become so, and the hybrid hasn't tested any other charge. The valence-band top is the perfect cell's highest level, moved by r²SCAN's step from its k-point to the true top, and the gap of 6.0 eV is DD-RSH-CAM's by our DFT code. These values leave out spin–orbit coupling, which hardly changes the ground state's gap. DD-RSH-CAM's share of exact exchange falls from 100% at short range to 28% at long range, which is the inverse of the crystal's electronic permittivity, and is half way between at 0.3 Å.", "This Li has no valence electron left to give once the defect's charge is −1, so at +1 the further holes are on the host's atoms. Only the nearest neighbours are listed, so longer bonds may be left out.", "The remaining notes are on the crystal's structure and ground state.", "The gap in r²SCAN is typically 20 to 30% too narrow, by our tests."], "caution": "Some of these results are doubtful; see the notes after them.", "structure": {"cell": {"a": 12.575}, "sites": [["Ca", "24c", 0.125, 0, 0.25], ["Zn", "24d", 0.375, 0, 0.25], ["Te", "16a", 0, 0, 0], ["O", "96h", 0.0268, 0.0499, 0.6429]], "relaxed_in": "r²SCAN", "starting_structure": "a measured one from the Crystallography Open Database"}, "values": {"host_band_gap_eV": 6.01, "stable_charges": [1, 0, -1], "further_charges_may_be_stable": true, "transition_levels": [{"charges": "+1/0", "above_valence_band_eV": 0.84, "below_conduction_band_eV": 5.17}, {"charges": "0/-1", "above_valence_band_eV": 2.25, "below_conduction_band_eV": 3.76}]}, "ground_state": {"method": "r²SCAN", "program": "our DFT code", "energy_above_hull_meV_per_atom": 0, "magnetic_order": "none"}, "notes_on_the_results": {"notes": ["As the Fermi level rises through the gap, the defect's charge goes from +1 to 0, then −1. (+1/0) lies 0.84 eV above the valence-band top and 5.17 eV below the conduction-band bottom. (0/−1) lies 2.25 eV above the valence-band top and 3.76 eV below the conduction-band bottom.", "Counting from the valence-band top, the study from r²SCAN's energies, in HSE06's gap of 4.2 eV, has (0/−1) at 1.27 eV. That puts (0/−1) 2.97 eV below HSE06's conduction-band bottom. That study's energy at a charge of 0 isn't plain r²SCAN's, whose self-interaction tends to spread a carrier. The trapped hole's energy is taken from its orbital, as calculated in the same structure without that carrier.", "At a charge of −1, it has 4 O at 2.11 to 2.36 Å, where Ca had 8 O at 2.42 to 2.55 Å (of which 4 O are now 2.87 to 3.09 Å away), and lies 0.6 Å off the site. At a charge of 0, with one unpaired electron and 82% of the atoms' spin on one O, it has 4 O at 2.05 to 2.26 Å, where Ca had 8 O at 2.42 to 2.55 Å (of which 4 O are now 2.89 to 3.09 Å away), and lies 0.7 Å off the site. At a charge of +1, it has 7 O at 2.12 to 2.72 Å, where Ca had 8 O at 2.42 to 2.55 Å (of which 1 O is now 2.63 Å away), and lies 0.5 Å off the site.", "At a charge of 0, DD-RSH-CAM leaves a force of 1.6 eV/Å, net of any in the perfect cell, on an atom, so that state might gain up to some tenths of an eV by relaxing. With self-interaction taken out, the study in r²SCAN traps a hole 1.27 eV from the valence-band top, at a charge of 0. Methods can differ by half an eV or more on such a carrier, even on one structure.", "No starting structure put a second hole into the first one's distortion, so a state with two may lie lower than any here, which would deepen its level or add one.", "In the study in r²SCAN, the last hole at a charge of +1 is bound hardly more deeply, if at all, than one that traps itself in the perfect crystal, which gains 0.45 eV with its self-interaction avoided. So it may belong or pass to the host, and that charge may not be stable. In our tests on nine oxides of Zn, Cd or main-group metals, DD-RSH-CAM's gap was always wider than the measured one, by 0.7 eV on average. So this gap may be too wide, and levels may lie nearer one edge or both than is given."]}, "run_times": {"this_property": ["Our DFT code, r²SCAN DFPT permittivity and Born charges with their ground state (80 atoms, 3×3×3 k-mesh, further k-points of its own for the field's response): 63 s on 16 vCPUs (AMD EPYC).", "Our DFT code, RPA@r²SCAN dielectric matrix at one q-point with its ground state (80 atoms, 1 k-point, 4,148 empty bands, 100 eV screening cutoff): 8.2 min on 16 vCPUs (Intel Xeon).", "Our DFT code, DD-RSH-CAM single point (80 atoms, 2×2×2 k-mesh): 6.9 min on 32 vCPUs (Intel Xeon).", "Our DFT code, r²SCAN single point (80 atoms, 3×3×3 k-mesh): 11 s on 16 vCPUs (AMD EPYC).", "Our DFT code, HSE06 single point (80 atoms, 2×2×2 k-mesh): 2.8 min on 32 vCPUs (AMD EPYC).", "Our DFT code, r²SCAN single point with band energies (80 atoms, 3×3×3 k-mesh, bands at 4 k-points): 17 s on 16 vCPUs (AMD EPYC).", "Our DFT code, r²SCAN DFPT Γ-point phonons, permittivity and Born charges with their ground state (80 atoms, 3×3×3 k-mesh, further k-points of its own for the field's response): 24 min on 16 vCPUs (Intel Xeon).", "pydefect, finite-size charge corrections, 22 runs: 1 to 2 s each on 4 vCPUs, summing to 43 s.", "Its runs, timed or not, include those on the perfect crystal, and the semilocal search for the defect's structures."]}}